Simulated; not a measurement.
{"formula": "CsP", "space_group": "P2_12_12_1", "property": "spin–orbit splittings at the band edges", "method": {"name": "r²SCAN with spin–orbit coupling", "program": "dft", "known_error": "In our tests on 11 semiconductors with no atom heavier than tellurium, r²SCAN's split-off energies were typically 5% under the measured ones (in Carrier and Wei, arXiv:cond-mat/0403409), while its gaps are usually too narrow, and its spin splittings have had only one test against measurement (Sakano et al., arXiv:1205.3005)."}, "notes": ["The bands, and so the gap, were made self-consistent with spin–orbit coupling, with no atom moved."], "caution": "The crystal's structure or ground state is in some doubt; see the notes after the results.", "values": {"r²SCAN_gap_without_the_coupling_eV": 1.12, "r²SCAN_gap_with_the_coupling_eV": 1.12, "valence_top_at": "Γ", "conduction_bottom_at": "Γ", "valence_spin_splitting_meV": 0, "valence_spin_splitting_coefficient_α_eV_Å": 0.07, "conduction_spin_splitting_meV": 0, "conduction_spin_splitting_coefficient_α_eV_Å": "under 0.05"}, "structure": {"cell": {"a": 6.192, "b": 7.006, "c": 12.554}, "sites": [["Cs", "4a", 0.1132, 0.1295, 0.0878], ["Cs", "4a", 0.1568, 0.3493, 0.7198], ["P", "4a", 0.1091, 0.5979, 0.9743], ["P", "4a", 0.1545, 0.1882, 0.4104]], "relaxed_in": "r²SCAN+rVV10", "starting_structure": "a calculated one from the Alexandria database"}, "ground_state": {"method": "r²SCAN+rVV10", "program": "dft", "energy_above_hull_meV_per_atom": 15, "magnetic_order": "none"}, "notes_on_the_results": {"notes": ["Without the coupling, neither edge is a threefold level that lies clear of the other bands, so no split-off energy is given.", "Spins at the valence edge: the band's two branches lie within 1 meV of each other. Near Γ they part by 2αk, with a linear coefficient α of 0.07 eV Å along [1 0 0], under 0.05 along [0 0 1], and next to nothing at right angles to both. The spins point towards the point or away from it, in a radial pattern. Their component along any one axis makes up at most 86% of their squared length, with each direction of k weighted by its splitting squared. Rashba's pattern makes up 0% of the spins' squared length, with the same weights.", "Spins at the conduction edge: the band's two branches lie within 1 meV of each other. Near Γ they have no splitting that is linear in k, or one with a coefficient under 0.05 eV Å. The fit gives about 0.028, which is too small to be resolved here.", "The remaining notes are on the crystal's structure and ground state.", "At its size, the gap in r²SCAN+rVV10 is typically 20 to 40% too narrow, by our tests, and can be under half the real one."]}, "run_times": {"this_property": ["r²SCAN single point, 2 runs (16 atoms): 13 s (18 k-points) and 28 s (72 k-points) on 4 vCPUs.", "r²SCAN single point with band energies (16 atoms, 18 k-points, bands at 58 k-points): 14 s on 16 vCPUs (AMD EPYC).", "r²SCAN single point with band energies (16 atoms, 18 k-points, bands at 10 k-points): 17 s on 4 vCPUs (AMD EPYC).", "r²SCAN+SOC single point with band energies (16 atoms, 18 k-points, with a search for the band edges over many further k-points): 2.9 min on 16 vCPUs (Intel Xeon).", "Together these used 54 vCPU-minutes."]}}